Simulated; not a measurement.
{"formula": "TlPt2S3", "space_group": "P-3m1", "property": "electric field gradients and quadrupole couplings", "method": {"name": "r²SCAN", "program": "dft", "known_error": "In our tests on 74 crystals, 83 quadrupole couplings of various elements lay typically 10% from the measured ones, and within 25% four times in five, though small ones can be far off."}, "notes": ["The gradients are for atoms at rest. Vzz is the tensor's principal value of largest size. A coupling is the size of eQVzz/h, for the isotope's tabulated quadrupole moment Q (Stone, IAEA, INDC(NDS)-0833, 2021). A site's number counts its element's sites in the structure's order.", "Spin–orbit coupling is left out, which can move the gradients at and beside Tl and Pt. In our tests it moved some heavy elements' by next to nothing, and Bi's in Bi₂Se₃ by over half.", "We haven't compared a gradient at Tl with measurement, so the known error doesn't cover it."], "caution": "Some of these results are doubtful; see the notes after them.", "structure": {"cell": {"a": 7.136, "c": 6.079}, "sites": [["Tl", "2d", "1/3", "2/3", 0.3736], ["Pt", "1a", 0, 0, 0], ["Pt", "3e", 0.5, 0, 0], ["S", "6i", 0.1698, 0.8302, 0.8075]], "relaxed_in": "r²SCAN", "starting_structure": "a calculated one from the Materials Project"}, "values": {"sites": {"Tl": {"Vzz_1e21_V_per_m2": -19.3, "asymmetry": 0.0}, "Pt1": {"Vzz_1e21_V_per_m2": null}, "Pt2": {"Vzz_1e21_V_per_m2": null}, "S": {"Vzz_1e21_V_per_m2": -6.65, "asymmetry": 0.14, "Vzz_axis": "at 55° to its shortest bond (to Pt)", "isotope": "33S", "quadrupole_coupling_size_MHz": 11.2, "highest_NQR_line_MHz": 5.6}}}, "ground_state": {"method": "r²SCAN", "program": "dft", "energy_above_hull_meV_per_atom": 0, "magnetic_order": "none"}, "notes_on_the_results": {"notes": ["In 10²¹ V/m², Vzz comes out as +9.29 (asymmetry 0.00) at Pt1 and +20.8 (asymmetry 0.40) at Pt2. That isn't given as a value, since it's what is left of large parts that cancel, on which our codes have disagreed.", "Among the atoms of S, Vzz lies along 3 different directions.", "By Löwdin's projections, S's p orbital along the axis of Vzz holds 1.59 electrons, and the two across it 1.43 each on average. These counts move charge from anions to cations, so they compare only between sites with like neighbours, and to about 0.03 electron. In our tests an imbalance of under 0.2 electron followed the gradient poorly.", "The remaining notes are on the crystal's structure and ground state.", "Without spin–orbit coupling, a narrow gap in r²SCAN of a compound of Sb, Te, Hg or Tl can be too wide as well as too narrow."]}, "run_times": {"this_property": ["r²SCAN single point with electric field gradients (12 atoms, 162 k-points): 13 s on 4 vCPUs (AMD EPYC).", "r²SCAN single point (12 atoms, 162 k-points): 17 s on 4 vCPUs (AMD EPYC).", "Together these used 2.0 vCPU-minutes."]}}